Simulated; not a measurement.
{"material": "Co(0001) on MoB₂(10−14) (rhombohedral MoB₂ structure)", "family": "metal films on ceramics with which they would react", "design": {"metal": "Co(0001)", "substrate": "MoB2(10-14)"}, "interface": "Co(0001) on MoB₂(10−14) (rhombohedral MoB₂ structure)", "metal_structure": "hcp", "model": "A clean film on a clean face, at 0 K. It is strained to a common cell with at least six of its atoms to a layer, and never to a smaller one or a multiple of that, even where the two lattices match, so it usually meets the face at many different sites. The work of adhesion is the work to part them, or twice the metal's surface energy if that is less. The contact angle follows from it by the Young–Dupré equation.", "method": "r²SCAN+rVV10 with PAW at 450 eV, in the DFT code. The learned potential PET-MAD searched for the face's reconstruction and the film's placing, and DFT relaxed the lowest that it found, with the ceramic's lower half held and the film's outer layers rigid. There is no dipole correction. Each material's crystal and surface energy, and an insulator's band edges, were calculated once beforehand, and aren't among this design's timed runs.", "check_against_measurements": {"summary": "This method failed its check. On 45 pairs that would react, changes in the work of adhesion were 1.3 J/m² from those of liquid drops, mostly read at second hand, where 0.45 was allowed and predicting none gives 0.94. Under half of the large changes had the right sign. The drops' works were divided by 0.78, for temperature. A real drop lies on the products of its reaction, while this film lies on the unreacted crystal. The angle was not scored, and the height and any barrier are unchecked.", "properties": {}}, "warnings": ["The pair was screened for reactions by a potential with no spin, which can miss this metal's."], "work_of_adhesion_J_per_m2": 3.93, "work_to_part_J_per_m2": 3.93, "work_to_part_before_sides_relax_J_per_m2": 4.75, "work_to_part_by_PET_MAD_J_per_m2": 4.21, "given_back_as_sides_relax_J_per_m2": {"film": 0.51, "ceramic": 0.32}, "contact_angle_degrees": 57, "metal_surface_energy_J_per_m2": 2.55, "ceramic_surface_energy_mean_of_both_faces_J_per_m2": 2.72, "first_layer_above_highest_ceramic_atom_angstrom": 1.7, "first_layer_to_nearest_ceramic_atom": {"Co–B": {"least_angstrom": 2.05, "mean_angstrom": 2.28, "film_atoms": 18, "film_atoms_near_the_least": 14, "near_means_within_angstrom": 0.35}, "Co–Mo": {"least_angstrom": 2.42, "mean_angstrom": 2.73, "film_atoms": 18, "film_atoms_near_the_least": 9, "near_means_within_angstrom": 0.35}}, "in_the_top_angstrom_of_a_cell_of_the_bare_face": "4 B and 2 Mo", "area_angstrom2": 93.5, "film_principal_strains": [0.0509, -0.0599], "angle_as_laid_between_film_shortest_in_plane_bond_and_face_shortest_repeat_degrees": 32.8, "k_mesh": [3, 2, 1], "crystals": ["MoB₂ is indexed in R-3m, with a = 3.010 Å, c = 20.848 Å, as DFT relaxed it. It started from the Materials Project's entry mp-2331, which PET-MAD relaxed first."], "structure_relaxed_by_PET_MAD": {"cell_angstrom": [[-7.245, -2.806, 0.0], [4.348, -11.226, 0.0], [0.0, 0.0, 26.526]], "elements": ["B", "B", "B", "B", "Mo", "Mo", "Mo", "Mo", "B", "B", "B", "B", "B", "B", "B", "B", "Mo", "Mo", "Mo", "Mo", "B", "B", "B", "B", "B", "B", "B", "B", "Mo", "Mo", "Mo", "Mo", "B", "B", "B", "B", "B", "B", "B", "B", "Mo", "Mo", "Mo", "Mo", "B", "B", "B", "B", "B", "B", "B", "B", "Mo", "Mo", "Mo", "Mo", "B", "B", "B", "B", "B", "B", "B", "B", "Mo", "Mo", "Mo", "Mo", "B", "B", "B", "B", "B", "B", "B", "B", "Mo", "Mo", "Mo", "Mo", "B", "B", "B", "B", "B", "B", "B", "B", "Mo", "Mo", "Mo", "Mo", "B", "B", "B", "B", "Co", "Co", "Co", "Co", "Co", "Co", "Co", "Co", "Co", "Co", "Co", "Co", "Co", "Co", "Co", "Co", "Co", "Co", "Co", "Co", "Co", "Co", "Co", "Co", "Co", "Co", "Co", "Co", "Co", "Co", "Co", "Co", "Co", "Co", "Co", "Co", "Co", "Co", "Co", "Co", "Co", "Co", "Co", "Co", "Co", "Co", "Co", "Co", "Co", "Co", "Co", "Co", "Co", "Co", "Co", "Co", "Co", "Co", "Co", "Co", "Co", "Co", "Co", "Co", "Co", "Co", "Co", "Co", "Co", "Co", "Co", "Co"], "positions_angstrom": [[1.516, -9.094, 5.642], [0.429, -6.287, 5.642], [-0.658, -3.481, 5.642], [2.604, -11.9, 5.642], [2.545, -7.082, 5.605], [1.458, -4.276, 5.605], [0.371, -1.469, 5.605], [3.632, -9.889, 5.605], [-2.551, -10.67, 5.5], [-3.638, -7.864, 5.5], [-4.725, -5.057, 5.5], [-1.464, -13.476, 5.5], [-2.606, -9.078, 6.03], [-3.693, -6.271, 6.03], [-4.78, -3.465, 6.03], [-1.519, -11.884, 6.03], [-0.509, -9.879, 6.47], [-1.596, -7.073, 6.47], [-2.683, -4.266, 6.47], [0.578, -12.686, 6.47], [0.593, -7.838, 6.341], [-0.494, -5.031, 6.341], [-1.581, -2.225, 6.341], [1.68, -10.644, 6.341], [1.91, -7.328, 7.714], [0.823, -4.522, 7.714], [-0.264, -1.716, 7.714], [2.998, -10.135, 7.714], [-3.121, -10.891, 7.805], [-4.208, -8.085, 7.805], [-5.295, -5.278, 7.805], [-2.034, -13.698, 7.805], [-2.01, -8.847, 7.842], [-3.097, -6.041, 7.842], [-4.184, -3.234, 7.842], [-0.923, -11.654, 7.842], [-1.106, -10.111, 8.647], [-2.194, -7.305, 8.647], [-3.281, -4.498, 8.647], [-4.368, -1.692, 8.647], [0.047, -8.051, 8.709], [-1.04, -5.244, 8.709], [-2.128, -2.438, 8.709], [1.134, -10.857, 8.709], [2.276, -8.801, 8.776], [1.189, -5.994, 8.776], [0.102, -3.188, 8.776], [-0.985, -0.382, 8.776], [-3.706, -11.115, 10.048], [-4.791, -8.317, 10.044], [-5.876, -5.507, 10.054], [-6.962, -2.695, 10.054], [-2.556, -9.059, 10.123], [-3.636, -6.254, 10.129], [-4.724, -3.443, 10.147], [-1.469, -11.861, 10.134], [-0.321, -9.808, 10.197], [-1.408, -6.997, 10.201], [-2.489, -4.2, 10.193], [-3.584, -1.385, 10.192], [-0.536, -8.274, 11.008], [-1.611, -5.46, 11.006], [-2.705, -2.662, 10.981], [0.562, -11.086, 10.992], [1.686, -9.027, 11.056], [0.602, -6.219, 11.058], [-0.482, -3.42, 11.061], [2.781, -11.833, 11.052], [-4.429, -9.785, 11.091], [-5.507, -6.988, 11.097], [-6.586, -4.167, 11.117], [-3.338, -12.578, 11.106], [-3.149, -9.297, 12.394], [-4.223, -6.496, 12.357], [-5.343, -3.686, 12.399], [-2.06, -12.08, 12.4], [-0.934, -10.05, 12.425], [-2.019, -7.23, 12.439], [-3.121, -4.431, 12.433], [0.14, -12.861, 12.44], [0.196, -7.984, 12.599], [-0.933, -5.182, 12.66], [-1.984, -2.387, 12.552], [1.244, -10.831, 12.61], [1.069, -9.315, 13.442], [-0.078, -6.425, 13.535], [-1.093, -3.593, 13.389], [2.141, -12.115, 13.349], [2.198, -7.208, 13.289], [1.131, -4.425, 13.298], [0.032, -1.564, 13.305], [3.295, -10.039, 13.294], [-2.867, -10.759, 13.344], [-3.91, -8.009, 13.305], [-4.963, -5.249, 13.388], [-1.75, -13.489, 13.473], [-5.181, -23.051, 14.514], [-2.862, -22.121, 14.677], [-4.587, -20.716, 15.139], [-6.274, -19.193, 15.03], [0.112, -21.122, 15.509], [-1.922, -19.953, 15.257], [-3.873, -18.481, 15.142], [-5.558, -16.726, 14.517], [-7.637, -15.456, 15.165], [0.274, -18.722, 15.193], [-1.349, -16.981, 15.214], [-3.469, -16.115, 15.529], [-5.195, -14.396, 15.216], [-2.994, -24.406, 15.028], [-0.62, -14.806, 14.513], [-2.748, -13.849, 15.264], [-0.826, -23.238, 15.21], [1.951, -22.644, 15.151], [-3.457, -22.989, 16.926], [-1.181, -22.023, 17.152], [-3.114, -20.67, 17.098], [-5.032, -19.347, 17.068], [1.612, -21.164, 17.103], [-0.526, -19.706, 17.174], [-2.47, -18.256, 17.04], [-4.621, -17.119, 17.098], [-6.298, -15.535, 17.077], [-5.433, -21.665, 17.076], [-0.078, -17.355, 17.127], [-1.932, -15.876, 17.162], [-3.976, -14.609, 17.18], [-1.552, -24.387, 17.12], [-6.896, -17.827, 16.861], [-1.466, -13.568, 17.139], [0.808, -23.459, 17.055], [-3.815, -25.334, 17.065], [-4.898, -22.895, 19.022], [-2.483, -21.959, 19.022], [-4.415, -20.556, 19.022], [-6.347, -19.153, 19.022], [-0.068, -21.024, 19.022], [-2.0, -19.62, 19.022], [-3.932, -18.217, 19.022], [-5.864, -16.814, 19.022], [-7.796, -15.411, 19.022], [0.415, -18.685, 19.022], [-1.517, -17.282, 19.022], [-3.449, -15.879, 19.022], [-5.381, -14.475, 19.022], [-2.966, -24.298, 19.022], [-1.034, -14.943, 19.022], [-2.966, -13.54, 19.022], [-0.55, -23.362, 19.022], [1.865, -22.427, 19.022], [-3.448, -23.051, 21.026], [-1.033, -22.115, 21.026], [-2.966, -20.712, 21.026], [-4.898, -19.309, 21.026], [1.382, -21.18, 21.026], [-0.551, -19.776, 21.026], [-2.483, -18.373, 21.026], [-4.415, -16.97, 21.026], [-6.347, -15.567, 21.026], [-5.381, -21.647, 21.026], [-0.068, -17.438, 21.026], [-2.0, -16.035, 21.026], [-3.932, -14.631, 21.026], [-1.516, -24.454, 21.026], [-6.83, -17.906, 21.026], [-1.517, -13.696, 21.026], [0.899, -23.518, 21.026], [-3.931, -25.389, 21.026]]}, "structure_relaxed_by_DFT": {"cell_angstrom": [[-7.245, -2.806, 0.0], [4.348, -11.226, 0.0], [0.0, 0.0, 26.526]], "elements": ["B", "B", "B", "B", "Mo", "Mo", "Mo", "Mo", "B", "B", "B", "B", "B", "B", "B", "B", "Mo", "Mo", "Mo", "Mo", "B", "B", "B", "B", "B", "B", "B", "B", "Mo", "Mo", "Mo", "Mo", "B", "B", "B", "B", "B", "B", "B", "B", "Mo", "Mo", "Mo", "Mo", "B", "B", "B", "B", "B", "B", "B", "B", "Mo", "Mo", "Mo", "Mo", "B", "B", "B", "B", "B", "B", "B", "B", "Mo", "Mo", "Mo", "Mo", "B", "B", "B", "B", "B", "B", "B", "B", "Mo", "Mo", "Mo", "Mo", "B", "B", "B", "B", "B", "B", "B", "B", "Mo", "Mo", "Mo", "Mo", "B", "B", "B", "B", "Co", "Co", "Co", "Co", "Co", "Co", "Co", "Co", "Co", "Co", "Co", "Co", "Co", "Co", "Co", "Co", "Co", "Co", "Co", "Co", "Co", "Co", "Co", "Co", "Co", "Co", "Co", "Co", "Co", "Co", "Co", "Co", "Co", "Co", "Co", "Co", "Co", "Co", "Co", "Co", "Co", "Co", "Co", "Co", "Co", "Co", "Co", "Co", "Co", "Co", "Co", "Co", "Co", "Co", "Co", "Co", "Co", "Co", "Co", "Co", "Co", "Co", "Co", "Co", "Co", "Co", "Co", "Co", "Co", "Co", "Co", "Co"], "positions_angstrom": [[1.516, -9.094, 5.642], [0.429, -6.287, 5.642], [-0.658, -3.481, 5.642], [2.604, -11.9, 5.642], [2.545, -7.082, 5.605], [1.458, -4.276, 5.605], [0.371, -1.469, 5.605], [3.632, -9.889, 5.605], [-2.551, -10.67, 5.5], [-3.638, -7.864, 5.5], [-4.725, -5.057, 5.5], [-1.464, -13.476, 5.5], [-2.606, -9.078, 6.03], [-3.693, -6.271, 6.03], [-4.78, -3.465, 6.03], [-1.519, -11.884, 6.03], [-0.509, -9.879, 6.47], [-1.596, -7.073, 6.47], [-2.683, -4.266, 6.47], [0.578, -12.686, 6.47], [0.593, -7.838, 6.341], [-0.494, -5.031, 6.341], [-1.581, -2.225, 6.341], [1.68, -10.644, 6.341], [1.91, -7.328, 7.714], [0.823, -4.522, 7.714], [-0.264, -1.716, 7.714], [2.998, -10.135, 7.714], [-3.121, -10.891, 7.805], [-4.208, -8.085, 7.805], [-5.295, -5.278, 7.805], [-2.034, -13.698, 7.805], [-2.01, -8.847, 7.842], [-3.097, -6.041, 7.842], [-4.184, -3.234, 7.842], [-0.923, -11.654, 7.842], [-1.106, -10.111, 8.647], [-2.194, -7.305, 8.647], [-3.281, -4.498, 8.647], [-4.368, -1.692, 8.647], [0.047, -8.051, 8.709], [-1.04, -5.244, 8.709], [-2.128, -2.438, 8.709], [1.134, -10.857, 8.709], [2.276, -8.801, 8.776], [1.189, -5.994, 8.776], [0.102, -3.188, 8.776], [-0.985, -0.382, 8.776], [-3.727, -11.125, 10.036], [-4.813, -8.322, 10.036], [-5.898, -5.512, 10.043], [-6.984, -2.707, 10.042], [-2.559, -9.061, 10.12], [-3.647, -6.258, 10.126], [-4.742, -3.452, 10.14], [-1.476, -11.865, 10.126], [-0.337, -9.813, 10.196], [-1.424, -7.007, 10.196], [-2.52, -4.21, 10.191], [-3.611, -1.394, 10.191], [-0.531, -8.275, 11.006], [-1.619, -5.464, 10.986], [-2.722, -2.669, 10.969], [0.558, -11.086, 10.984], [1.683, -9.028, 11.036], [0.599, -6.226, 11.036], [-0.496, -3.419, 11.03], [2.767, -11.841, 11.027], [-4.432, -9.786, 11.076], [-5.512, -6.983, 11.082], [-6.596, -4.171, 11.106], [-3.342, -12.585, 11.081], [-3.168, -9.298, 12.344], [-4.261, -6.489, 12.381], [-5.357, -3.694, 12.426], [-2.086, -12.108, 12.383], [-0.932, -10.063, 12.419], [-2.03, -7.225, 12.418], [-3.138, -4.446, 12.427], [0.121, -12.863, 12.426], [0.19, -7.997, 12.625], [-0.949, -5.201, 12.632], [-2.029, -2.401, 12.552], [1.229, -10.828, 12.625], [1.058, -9.314, 13.475], [-0.056, -6.437, 13.477], [-1.139, -3.64, 13.359], [2.132, -12.111, 13.353], [2.215, -7.21, 13.264], [1.089, -4.417, 13.244], [-0.01, -1.61, 13.26], [3.263, -10.039, 13.241], [-2.876, -10.778, 13.278], [-3.948, -8.007, 13.276], [-5.02, -5.231, 13.411], [-1.798, -13.548, 13.411], [-5.208, -23.001, 14.489], [-2.746, -22.048, 14.82], [-4.533, -20.629, 15.224], [-6.332, -19.081, 15.216], [0.024, -20.993, 15.563], [-2.013, -19.802, 15.345], [-3.887, -18.292, 15.31], [-5.636, -16.716, 14.577], [-7.732, -15.438, 15.222], [0.322, -18.639, 15.263], [-1.501, -17.128, 15.349], [-3.528, -15.928, 15.581], [-5.365, -14.385, 15.316], [-3.09, -24.304, 15.233], [-0.862, -14.858, 14.759], [-2.876, -13.639, 15.35], [-0.701, -23.235, 15.34], [1.841, -22.515, 15.259], [-3.709, -22.456, 17.095], [-1.421, -21.558, 17.258], [-3.269, -20.089, 17.278], [-5.179, -18.709, 17.297], [1.209, -20.545, 17.381], [-0.813, -19.183, 17.307], [-2.737, -17.732, 17.308], [-4.779, -16.406, 17.356], [-6.618, -14.974, 17.284], [-5.622, -21.051, 17.279], [-0.277, -16.845, 17.318], [-2.097, -15.37, 17.259], [-4.159, -14.046, 17.326], [-1.783, -23.891, 17.298], [-7.072, -17.295, 16.966], [-1.748, -13.052, 17.305], [0.629, -22.905, 17.295], [-4.174, -24.772, 17.293], [-4.876, -23.006, 19.327], [-2.461, -22.07, 19.327], [-4.394, -20.667, 19.327], [-6.326, -19.264, 19.327], [-0.046, -21.135, 19.327], [-1.978, -19.732, 19.327], [-3.911, -18.329, 19.327], [-5.843, -16.925, 19.327], [-7.775, -15.522, 19.327], [0.437, -18.796, 19.327], [-1.496, -17.393, 19.327], [-3.428, -15.99, 19.327], [-5.36, -14.587, 19.327], [-2.944, -24.409, 19.327], [-1.013, -15.054, 19.327], [-2.945, -13.651, 19.327], [-0.529, -23.474, 19.327], [1.886, -22.538, 19.327], [-3.427, -23.162, 21.331], [-1.012, -22.226, 21.331], [-2.944, -20.823, 21.331], [-4.877, -19.42, 21.331], [1.403, -21.291, 21.331], [-0.529, -19.888, 21.331], [-2.462, -18.484, 21.331], [-4.394, -17.081, 21.331], [-6.326, -15.678, 21.331], [-5.36, -21.759, 21.331], [-0.046, -17.549, 21.331], [-1.979, -16.146, 21.331], [-3.911, -14.743, 21.331], [-1.495, -24.565, 21.331], [-6.809, -18.017, 21.331], [-1.496, -13.807, 21.331], [0.92, -23.63, 21.331], [-3.91, -25.501, 21.331]]}, "notes_on_the_results": {"warnings": ["By PET-MAD's energies of known phases, these two would react, by 0.29 eV an atom. This is their contact before any new phase has grown."]}, "run_times": ["search of a film's placings with PET-MAD (168 atoms): 182 s on 16 vCPUs (AMD EPYC).", "r²SCAN+rVV10 relaxation of a slab (168 atoms): 1,394 s on 60 vCPUs (Intel Xeon).", "r²SCAN+rVV10 relaxation of a slab, 5 runs (72 to 96 atoms): 121 to 4,804 s each on 16 vCPUs (AMD EPYC, Intel Xeon)."]}